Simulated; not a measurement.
{"formula": "LaOCl", "space_group": "P4/nmm", "property": "phonon spectrum", "method": {"name": "harmonic phonons by finite displacements in r²SCAN", "program": "The DFT code for the forces and phonopy 4.13 for the interpolation, with our own scripts for the force constants and sums", "known_error": "In our tests of r²SCAN on insulators without moments, the highest optical frequency at Γ, without any longitudinal shift, was typically 1.3% from the measured one (91 crystals) and the entropy at 298 K 1.2% (62), with nine in ten within about 6 and 4%, but one soft polar mode was 30% too low."}, "notes": ["The force constants are from frozen waves at 10 distinct wavevectors, on a superlattice that is at least 16 Å across.", "The LO–TO splitting is from Born charges and ε∞ found by perturbation theory with r²SCAN.", "The optical frequencies at Γ are without the shift of the longitudinal modes.", "The sums over the modes are given whether or not the crystal survives to each temperature, and leave out anharmonicity and thermal expansion.", "An instability between the calculated wavevectors could be missed, as could a weak one to a uniform strain.", "The Debye temperature is that of a Debye spectrum with the same mean frequency, and can lie far from the usual one, which rests on the sound waves.", "The dispersion's lines are in the reciprocal axes of the conventional cell, and run from Γ up to the wave that doubles the primitive cell. A point with * is interpolated, which is least sure for the lowest branches, and can make a real mode imaginary. At ζ = 0 the longitudinal modes have their shift for that direction.", "The remaining notes are on the crystal's structure and ground state.", "The gap in r²SCAN is typically 20 to 30% too narrow, by our tests."], "values": {"has_imaginary_modes": false, "highest_frequency_cm-1": 536, "optical_frequencies_at_gamma_cm-1": [115, 115, 117, 117, 148, 170, 170, 179, 210, 296, 296, 318, 421, 421, 464], "highest_longitudinal_frequency_at_gamma_cm-1": 536, "frequencies_at_zone_boundary_cm-1": {"Z": [41, 41, 74, 98, 98, 127, 127, 148, 168, 168, 202, 234, 296, 296, 318, 420, 420, 536], "R": [90, 90, 102, 102, 116, 116, 140, 140, 188, 188, 196, 196, 346, 346, 363, 363, 466, 466], "M": [100, 100, 117, 117, 124, 124, 175, 175, 183, 183, 205, 205, 277, 277, 302, 302, 530, 530], "X": [101, 101, 104, 104, 129, 129, 141, 141, 173, 173, 194, 194, 343, 343, 363, 363, 473, 473], "A": [112, 112, 115, 115, 127, 127, 173, 173, 177, 177, 205, 205, 277, 277, 303, 303, 523, 523]}, "dispersion_cm-1": {"(ζ, 0, 0)": {"ζ = 0": [0, 0, 0, 115, 117, 117, 145, 148, 170, 170, 179, 210, 296, 318, 421, 421, 464, 481], "ζ = 1/8*": [26, 33, 50, 117, 117, 128, 141, 146, 168, 171, 180, 207, 302, 318, 411, 417, 467, 481], "ζ = 1/4*": [54, 62, 90, 115, 122, 133, 138, 155, 162, 175, 181, 199, 318, 319, 390, 404, 471, 480], "ζ = 3/8*": [82, 85, 110, 111, 127, 130, 134, 152, 168, 178, 186, 195, 327, 339, 365, 386, 472, 476], "ζ = 1/2": [101, 101, 104, 104, 129, 129, 141, 141, 173, 173, 194, 194, 343, 343, 363, 363, 473, 473]}, "(ζ, ζ, 0)": {"ζ = 0": [0, 0, 0, 115, 117, 117, 145, 148, 170, 170, 179, 210, 296, 318, 421, 421, 464, 481], "ζ = 1/8*": [37, 41, 72, 112, 123, 133, 143, 144, 167, 172, 182, 204, 293, 317, 405, 407, 472, 489], "ζ = 1/4": [73, 78, 109, 116, 126, 132, 146, 164, 165, 177, 186, 201, 284, 314, 362, 370, 493, 506], "ζ = 3/8*": [99, 102, 108, 112, 124, 130, 160, 169, 181, 190, 193, 203, 278, 306, 307, 325, 519, 523], "ζ = 1/2": [100, 100, 117, 117, 124, 124, 175, 175, 183, 183, 205, 205, 277, 277, 302, 302, 530, 530]}, "(0, 0, ζ)": {"ζ = 0": [0, 0, 0, 115, 115, 117, 117, 170, 170, 179, 210, 216, 296, 296, 318, 421, 421, 536], "ζ = 1/8*": [14, 14, 25, 111, 111, 121, 121, 170, 170, 175, 207, 221, 296, 296, 318, 421, 421, 536], "ζ = 1/4*": [27, 27, 48, 105, 105, 124, 124, 165, 169, 169, 204, 228, 296, 296, 318, 421, 421, 536], "ζ = 3/8*": [37, 37, 66, 100, 100, 126, 126, 154, 169, 169, 202, 232, 296, 296, 318, 421, 421, 536], "ζ = 1/2": [41, 41, 74, 98, 98, 127, 127, 148, 168, 168, 202, 234, 296, 296, 318, 420, 420, 536]}}, "density_of_states": {"bin_width_cm-1": 40, "percent_of_modes": [1, 5, 19, 17, 22, 2, 1, 9, 7, 4, 2, 3, 7, 1]}, "mean_frequency_cm-1": 222, "mean_frequency_by_element_cm-1": {"La": 136, "O": 375, "Cl": 154}, "debye_temperature_of_the_mean_frequency_K": 425, "widest_gap_cm-1": 43, "branch_groups": [{"branches": 12, "range_cm-1": [0, 234], "kinetic_energy_percent": {"Cl": 49, "La": 49}}, {"branches": 6, "range_cm-1": [277, 536], "kinetic_energy_percent": {"O": 96}}], "zero_point_energy_meV_per_atom": 41.2, "vibrational_free_energy_meV_per_atom": {"50 K": 41, "100 K": 38, "200 K": 22, "298 K": -3, "600 K": -122, "1000 K": -338}, "vibrational_entropy_J_per_K_mol_atoms": {"50 K": 2.5, "100 K": 9.0, "200 K": 20.6, "298 K": 29.0, "600 K": 45.3, "1000 K": 57.8}, "isochoric_heat_capacity_J_per_K_mol_atoms": {"50 K": 5.7, "100 K": 13.2, "200 K": 19.8, "298 K": 22.2, "600 K": 24.2, "1000 K": 24.7}, "isochoric_specific_heat_at_298_K_J_per_g_K": 0.35, "mean_on_site_force_constant_N_per_m": {"La": 186, "O": 141, "Cl": 54}, "rms_displacement_along_one_axis_at_298_K_Å": {"La": 0.075, "O": 0.085, "Cl": 0.109}, "rms_displacement_along_one_axis_at_0_K_Å": {"La": 0.033, "O": 0.057, "Cl": 0.058}, "rms_displacement_by_axis_at_298_K_Å": {"La": {"c": 0.08, "perpendicular to c": 0.072}, "O": {"c": 0.094, "perpendicular to c": 0.079}, "Cl": {"c": 0.1, "perpendicular to c": 0.113}}}, "measured": ["Measured: standard entropy 82.843 J/(mol K) (298 K).", "Measured: standard entropy 82.843 J/(mol K), or 27.614 J/(K·mol of atoms) (298 K)."], "structure": {"origin_choice": 2, "cell": {"a": 4.119, "c": 6.947}, "sites": [["La", "2c", 0.25, 0.25, 0.1744], ["O", "2a", 0.75, 0.25, 0], ["Cl", "2c", 0.25, 0.25, 0.6317]], "relaxed_in": "r²SCAN", "starting_structure": "a measured one from the Crystallography Open Database"}, "ground_state": {"method": "r²SCAN", "program": "dft", "energy_above_hull_meV_per_atom": 0, "magnetic_order": "none"}, "notes_on_the_results": {"notes": ["The zone's boundary is listed only where a wave doubles the cell. The softest mode there has 89% of its kinetic energy on La, and moves the atoms mostly perpendicular to c."]}, "run_times": {"this_property": ["r²SCAN single point, 20 runs: from 8 s (6 atoms, 128 k-points) to 29 s (12 atoms, 64 k-points) on 4 vCPUs (AMD EPYC), summing to 6.4 min.", "r²SCAN single point, 17 runs (24 atoms, 32 k-points): 14 to 18 s each on 16 vCPUs (AMD EPYC), summing to 4.5 min.", "r²SCAN DFPT permittivity and Born charges with their ground state (6 atoms, 72 k-points, further k-points of its own for the field's response): 13 s on 4 vCPUs (AMD EPYC).", "phonopy, phonon spectrum and thermal properties from given force constants (6 atoms): 1 s on 4 vCPUs (Intel Xeon).", "phonopy, phonon density of states from given force constants (6 atoms): 1 s on 4 vCPUs (Intel Xeon).", "phonopy, phonon dispersion from given force constants (6 atoms): 1 s on 4 vCPUs (Intel Xeon).", "Together these used 98 vCPU-minutes."]}}